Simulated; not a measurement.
{"formula": "CsNpF6", "space_group": "R-3", "property": "Bader charges", "method": {"name": "r²SCAN+U (U = 1 eV on Np), with Bader's analysis of the density", "program": "our DFT code", "known_error": "In our tests on over 100 crystals, our DFT code's and VASP's mean charges of an element differed by 0.01 e in the median, and by about 0.3 e at most, in perchlorates, where our DFT code's match a calculation with all the electrons."}, "notes": ["A Bader charge is not an oxidation state: in a salt it's usually smaller, and in an alloy it also counts how the atoms share the space.", "Our own script averages the atoms' charges, and gives any maximum of the density on a bond between two like atoms of a non-metal or metalloid to those atoms.", "The values leave out spin–orbit coupling.", "The remaining notes are on the crystal's structure and ground state.", "The ground state's moments on neptunium are the spins alone, without the orbital moments that spin–orbit coupling brings. The real moments on neptunium, and their order, may be quite different, or they may vanish.", "An order of f orbitals can distort a crystal far more here than it really does.", "With spin–orbit coupling a gap in r²SCAN+U is usually too narrow, so it needn't be nearer the real one than the gap without.", "r²SCAN+U can choose the wrong magnetic order, or give one to a crystal that really has none."], "caution": "The crystal's structure or ground state is in some doubt; see the notes after the results.", "structure": {"cell": {"a": 8.015, "c": 8.291}, "sites": [["Cs", "3a", 0, 0, 0], ["Np", "3b", 0, 0, 0.5], ["F", "18f", 0.0464, 0.227, 0.6487]], "relaxed_in": "r²SCAN+U (U = 1 eV on Np)", "starting_structure": "a calculated one, made by putting other elements into a structure from the Materials Project or the Crystallography Open Database and relaxing it with the learned potential PET-OMat"}, "values": {"mean_charges_e": {"Cs": 0.96, "Np": 3.04, "F": -0.67}, "mean_basin_volumes_Å3": {"Cs": 35.5, "Np": 15.0, "F": 17.2}}, "ground_state": {"method": "r²SCAN+U", "program": "our DFT code", "energy_above_hull_meV_per_atom": 0, "magnetic_order": "ferromagnetic", "kind_of_order_is_decided_in_this_method": false}, "notes_on_the_results": {"notes": ["The remaining notes are on the crystal's structure and ground state.", "The magnetic order is undecided, since the lowest states are too close to rank with confidence.", "An order of the f orbitals strains the crystal by up to 2.8% and shifts atoms by up to 0.04 Å, which is averaged out in the structure that is given."]}, "run_times": {"this_property": ["Our DFT code, r²SCAN+U single point with Bader charges (8 atoms, 288 k-points, spin-polarised): 27 s on 16 vCPUs (AMD EPYC)."]}}